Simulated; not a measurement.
{"material": "amorphous SiO₂/largely crystalline HfO₂ with an oxide layer of 50% Ba and 50% Ca", "family": "dipole layers between amorphous silica and largely crystalline hafnia", "design": {"dopant": "Ca", "codopant": "Ba", "share": 50}, "added_cations_1e14_per_cm2": {"Ba": 3.63, "Ca": 3.63}, "method": "Learned potentials made this structure. NEP89 quenched the two films, and PET-MAD relaxed them, and then, with every mass set to 25 u, melted the middle of the stack at 5000 K, held it at 3200 K for 4.5 ps, cooled it to 1400 K in 9 ps and then to 100 K, and relaxed it. r²SCAN at 500 eV (PAW, Γ point, dipole correction) then relaxed it for up to 12 steps, towards 0.12 eV/Å. Atoms tagged 0 stayed where the potentials put them, and those tagged 2 moved as one body. The undoped stacks' and crystalline oxides' values were calculated beforehand in the DFT code, with the same PAW files. A threshold shift is the vacuum step of a blank, which is the same stack with a layer of HfO₂, less this stack's.", "check_against_measurements": "This method missed its check: for six elements, differences between mean shifts were 0.32 V off, where 0.25 was allowed and predicting no change gives 0.44. That supports a large change's direction, and not its size. The other quantities are unchecked. No measured shift was compared for Ba. No measured shift was compared for Ca.", "limits": "There is no silicon channel, gate metal or fixed charge, and the layer was put at the interface by hand. The potentials have no explicit long-range electrostatics. PET-MAD's energies favour large dipoles more than r²SCAN's do, so it probably exaggerates differences between layers. The slab's free faces can set its gap. The melt's height is fixed by an assumed volume for each oxide, which the added thickness mostly repeats.", "note": "This is one small glass. Its step scatters from glass to glass by 0.6 to 1.2 V, depending on the layer, so only the mean of many is a prediction. A state's shares are as the DFT code divides it among the atoms, and another division would give other shares.", "zero_of_the_shifts": "The blank only adds HfO₂ to HfO₂, which should shift nothing, yet its vacuum step lies 0.26 ± 0.05 V from that of the stack with no layer, for an unknown cause. So the zero of these shifts is unsure by about that much, and those from the blank were mostly more negative than the measured ones.", "threshold_shift_of_all_cells_V": {"mean": -1.093, "standard_error": 0.077, "cells": 128, "mean_from_the_stack_with_no_layer": -0.828}, "r2SCAN": {"vacuum_step_hafnia_less_silica_eV": -1.207, "slab_gap_eV": 3.463, "highest_filled_state_shares": {"O": 0.94, "Si": 0.01, "Hf": 0.03, "Ca": 0.0, "Ba": 0.01}, "lowest_empty_state_shares": {"O": 0.47, "Si": 0.0, "Hf": 0.53, "Ca": 0.0, "Ba": 0.0}, "threshold_shift_V": -0.145, "largest_force_left_eV_per_angstrom": 0.106, "dopants": {"Ba": {"effective_coordination_number": 5.87, "oxygen_bond_angstrom": 2.712, "share_of_its_oxygens_on_Si": 0.52, "share_of_its_oxygens_on_Hf": 0.57}, "Ca": {"effective_coordination_number": 4.19, "oxygen_bond_angstrom": 2.302, "share_of_its_oxygens_on_Si": 0.44, "share_of_its_oxygens_on_Hf": 0.61}}, "Si_O_Si_bridges": 43, "oxygens_on_one_Si": 10, "O_O_bonds": 0}, "structure_from_the_learned_potentials": {"cell_angstrom": [10.5, 10.5, 29.0], "elements": "O O O O Si O O Si O Si O Si O O O O O Si Si O O Si Si Si O Si O O O Si O O O Si Si O O O Si O Si O O Si O Si O O Si O O O O O Si O O O O O O Si O Si Si O O O Si O O Si O O Hf O O O O O Hf O Hf Hf O O O Hf Hf O Hf Hf O O Hf Hf O O O O O O O O O Hf O O Hf Hf O O O O O O O Hf O O O Hf Hf Hf O Hf Hf O O O Hf O O O Hf O O O Hf O Hf O Hf O O O Ca Ba O O O Ca O O O Ca Ba Ba Ba Ca", "tags": "1110101011001110101010100111111101010000011100000000000110011100111100011122121222121121222221111111221212212122121121211121112222122112211121221111111111111111", "positions_angstrom": [[0.596, 7.092, 9.688], [8.367, 7.895, 9.98], [9.673, 2.212, 12.012], [5.884, 2.443, 5.497], [0.731, 2.083, 11.561], [0.564, 1.267, 5.412], [5.29, 2.714, 14.325], [8.22, 1.629, 8.297], [5.776, 0.11, 13.964], [4.316, 5.029, 10.323], [4.979, 0.571, 7.262], [3.121, 4.092, 7.68], [7.386, 8.701, 12.994], [1.097, 9.632, 9.78], [0.808, 8.52, 12.237], [8.508, 2.124, 5.258], [9.504, 10.261, 11.114], [9.2, 8.319, 5.874], [1.524, 8.271, 9.026], [8.0, 7.351, 5.268], [5.581, 0.969, 9.806], [5.835, 0.018, 8.516], [7.299, 10.219, 13.445], [1.862, 1.843, 8.774], [3.276, 1.653, 5.628], [4.523, 7.655, 9.06], [8.322, 1.873, 9.872], [3.242, 4.91, 9.087], [9.652, 6.067, 11.654], [9.564, 6.652, 10.222], [10.389, 3.5, 14.686], [8.922, 5.826, 8.981], [7.012, 6.582, 7.545], [1.205, 4.023, 13.8], [3.934, 6.487, 6.167], [3.032, 7.977, 9.674], [9.583, 1.3, 7.494], [5.411, 6.386, 5.473], [4.66, 1.943, 6.447], [0.157, 7.94, 5.225], [6.974, 6.236, 5.944], [1.27, 0.614, 12.046], [3.187, 1.841, 9.719], [8.683, 1.146, 11.274], [1.915, 0.639, 7.683], [9.534, 1.0, 5.89], [1.792, 3.168, 7.812], [2.84, 7.321, 5.308], [8.152, 7.243, 8.506], [7.395, 0.229, 8.109], [2.162, 9.77, 5.422], [4.149, 7.168, 7.608], [7.429, 4.682, 5.626], [3.195, 5.057, 6.392], [1.643, 8.293, 5.805], [7.436, 0.861, 12.235], [5.228, 6.414, 9.876], [9.048, 9.944, 5.623], [7.467, 2.858, 7.539], [1.194, 5.571, 13.506], [5.08, 3.576, 10.428], [4.668, 1.355, 13.723], [4.41, 3.12, 7.536], [1.981, 0.748, 6.037], [4.574, 2.0, 10.558], [0.722, 2.066, 9.921], [5.484, 8.97, 8.942], [1.51, 3.213, 12.386], [7.337, 3.072, 5.931], [9.196, 7.953, 7.477], [1.437, 8.235, 7.402], [0.554, 9.794, 11.34], [0.585, 3.503, 20.14], [9.61, 3.995, 17.62], [2.167, 0.56, 23.347], [0.415, 6.959, 23.771], [4.141, 5.671, 19.769], [2.17, 9.807, 21.763], [4.402, 1.56, 12.094], [5.668, 9.814, 21.759], [9.166, 0.562, 23.345], [5.668, 7.287, 21.96], [9.102, 7.709, 19.476], [5.667, 0.564, 23.344], [1.183, 5.907, 16.193], [5.963, 4.561, 16.94], [5.667, 2.037, 21.954], [8.463, 1.0, 19.025], [7.418, 8.401, 22.243], [7.418, 4.519, 23.716], [5.667, 5.814, 23.348], [0.419, 3.147, 22.245], [3.918, 4.518, 23.72], [10.435, 1.096, 19.364], [6.583, 6.37, 16.224], [1.598, 2.038, 18.988], [10.459, 6.012, 19.766], [4.043, 2.59, 20.146], [2.054, 7.088, 18.689], [2.162, 4.058, 18.213], [0.417, 4.517, 23.716], [9.168, 7.282, 21.95], [7.767, 2.97, 19.954], [7.42, 6.961, 23.77], [2.975, 0.469, 19.242], [7.418, 3.151, 22.242], [2.167, 7.28, 21.957], [7.679, 5.63, 14.754], [3.916, 8.399, 22.247], [9.158, 4.479, 19.497], [7.418, 9.769, 23.718], [0.416, 9.766, 23.714], [9.569, 7.459, 17.548], [2.167, 2.03, 21.955], [5.548, 7.478, 17.78], [4.128, 8.619, 20.109], [3.915, 6.96, 23.775], [5.613, 7.081, 19.614], [9.168, 2.033, 21.955], [7.255, 8.236, 20.216], [1.234, 1.956, 17.05], [0.815, 3.94, 16.547], [3.917, 3.15, 22.245], [0.939, 7.642, 16.977], [8.359, 0.114, 14.627], [2.23, 9.033, 19.398], [2.167, 5.81, 23.348], [5.667, 4.565, 21.761], [3.917, 1.71, 23.771], [3.919, 9.768, 23.72], [2.047, 5.346, 19.713], [7.416, 1.711, 23.768], [9.165, 9.81, 21.76], [8.691, 9.565, 18.579], [4.786, 0.683, 20.182], [9.168, 4.56, 21.759], [0.417, 1.708, 23.774], [5.059, 6.636, 15.04], [8.753, 9.631, 16.458], [8.44, 1.126, 17.109], [9.167, 5.813, 23.342], [7.362, 8.368, 16.016], [0.418, 8.396, 22.242], [2.17, 4.559, 21.764], [3.769, 5.492, 11.731], [0.38, 8.612, 20.118], [4.277, 4.435, 15.319], [4.674, 9.223, 16.013], [3.413, 0.715, 14.52], [6.255, 0.837, 19.046], [7.632, 5.87, 19.321], [1.77, 6.534, 11.695], [2.212, 9.214, 17.408], [2.284, 3.579, 14.955], [0.098, 9.13, 15.736], [1.34, 0.756, 15.105], [7.802, 2.977, 15.257], [6.286, 6.526, 12.657], [9.63, 7.166, 13.942], [5.68, 3.884, 19.098]]}, "structure_after_r2SCAN": {"cell_angstrom": [10.5, 10.5, 29.0], "elements": "O O O O Si O O Si O Si O Si O O O O O Si Si O O Si Si Si O Si O O O Si O O O Si Si O O O Si O Si O O Si O Si O O Si O O O O O Si O O O O O O Si O Si Si O O O Si O O Si O O Hf O O O O O Hf O Hf Hf O O O Hf Hf O Hf Hf O O Hf Hf O O O O O O O O O Hf O O Hf Hf O O O O O O O Hf O O O Hf Hf Hf O Hf Hf O O O Hf O O O Hf O O O Hf O Hf O Hf O O O Ca Ba O O O Ca O O O Ca Ba Ba Ba Ca", "tags": "1110101011001110101010100111111101010000011100000000000110011100111100011122121222121121222221111111221212212122121121211121112222122112211121221111111111111111", "positions_angstrom": [[0.544, 7.173, 9.785], [8.281, 7.971, 9.948], [9.728, 2.289, 12.015], [5.884, 2.443, 5.497], [0.792, 2.168, 11.575], [0.564, 1.267, 5.412], [5.43, 2.802, 14.221], [8.22, 1.629, 8.297], [5.698, 0.15, 13.809], [4.378, 5.025, 10.31], [4.979, 0.571, 7.262], [3.121, 4.092, 7.68], [7.55, 8.883, 13.037], [1.117, 9.696, 9.741], [0.926, 8.613, 12.193], [8.508, 2.124, 5.258], [9.561, 10.332, 11.136], [9.2, 8.319, 5.874], [1.49, 8.3, 9.028], [8.0, 7.351, 5.268], [5.591, 0.956, 9.813], [5.835, 0.018, 8.516], [7.287, 10.394, 13.435], [1.862, 1.843, 8.774], [3.276, 1.653, 5.628], [4.516, 7.661, 9.051], [8.364, 1.911, 9.857], [3.268, 4.912, 9.095], [9.311, 6.239, 11.756], [9.489, 6.756, 10.305], [10.497, 3.795, 14.684], [8.937, 5.875, 9.046], [7.012, 6.582, 7.545], [1.28, 4.244, 13.733], [3.934, 6.487, 6.167], [3.011, 7.963, 9.664], [9.583, 1.3, 7.494], [5.411, 6.386, 5.473], [4.66, 1.943, 6.447], [0.157, 7.94, 5.225], [6.974, 6.236, 5.944], [1.363, 0.701, 11.981], [3.208, 1.835, 9.679], [8.739, 1.222, 11.275], [1.915, 0.639, 7.683], [9.534, 1.0, 5.89], [1.792, 3.168, 7.812], [2.84, 7.321, 5.308], [8.152, 7.243, 8.506], [7.395, 0.229, 8.109], [2.162, 9.77, 5.422], [4.149, 7.168, 7.608], [7.429, 4.682, 5.626], [3.195, 5.057, 6.392], [1.643, 8.293, 5.805], [7.46, 0.984, 12.197], [5.248, 6.435, 9.853], [9.048, 9.944, 5.623], [7.467, 2.858, 7.539], [1.182, 5.756, 13.291], [5.135, 3.574, 10.352], [4.686, 1.484, 13.672], [4.41, 3.12, 7.536], [1.981, 0.748, 6.037], [4.587, 2.02, 10.519], [0.75, 2.145, 9.928], [5.463, 8.978, 8.927], [1.567, 3.304, 12.401], [7.337, 3.072, 5.931], [9.196, 7.953, 7.477], [1.437, 8.235, 7.402], [0.625, 9.893, 11.32], [0.597, 4.045, 20.074], [9.696, 4.49, 17.539], [2.179, 1.106, 23.261], [0.427, 7.504, 23.685], [4.136, 6.189, 19.766], [2.183, 10.353, 21.676], [4.362, 1.654, 12.061], [5.68, 10.36, 21.673], [9.178, 1.107, 23.259], [5.68, 7.833, 21.874], [9.098, 8.22, 19.45], [5.679, 1.11, 23.257], [1.148, 6.431, 16.069], [6.029, 4.852, 16.817], [5.679, 2.583, 21.867], [8.624, 1.512, 18.969], [7.431, 8.947, 22.157], [7.43, 5.064, 23.63], [5.679, 6.359, 23.262], [0.431, 3.692, 22.159], [3.931, 5.064, 23.633], [10.596, 1.572, 19.34], [6.653, 6.662, 16.131], [1.744, 2.612, 19.021], [10.484, 6.553, 19.678], [4.016, 3.102, 20.053], [2.114, 7.652, 18.613], [2.214, 4.636, 18.175], [0.43, 5.062, 23.63], [9.18, 7.828, 21.864], [7.842, 3.49, 19.863], [7.433, 7.507, 23.684], [3.063, 0.976, 19.136], [7.43, 3.696, 22.156], [2.18, 7.825, 21.871], [7.811, 5.918, 14.731], [3.928, 8.945, 22.161], [9.198, 5.001, 19.39], [7.43, 10.314, 23.632], [0.428, 10.312, 23.627], [9.512, 7.951, 17.514], [2.18, 2.575, 21.869], [5.488, 7.73, 17.678], [4.147, 9.156, 20.012], [3.928, 7.505, 23.689], [5.628, 7.545, 19.536], [9.181, 2.578, 21.869], [7.239, 8.746, 20.141], [1.395, 2.495, 17.1], [0.922, 4.42, 16.489], [3.929, 3.696, 22.158], [0.89, 8.095, 16.982], [8.195, 0.446, 14.674], [2.239, 9.605, 19.308], [2.179, 6.356, 23.262], [5.679, 5.111, 21.675], [3.929, 2.255, 23.685], [3.931, 10.314, 23.634], [2.074, 5.912, 19.659], [7.428, 2.257, 23.682], [9.177, 10.356, 21.674], [8.697, 10.065, 18.573], [4.86, 1.186, 20.092], [9.18, 5.105, 21.673], [0.43, 2.254, 23.688], [5.184, 6.865, 14.874], [8.7, 9.989, 16.448], [8.635, 1.563, 17.058], [9.179, 6.358, 23.256], [7.312, 8.694, 16.043], [0.43, 8.942, 22.156], [2.182, 5.104, 21.678], [3.894, 5.478, 11.746], [0.401, 9.134, 20.035], [4.49, 4.638, 15.054], [4.612, 9.31, 15.799], [3.438, 0.956, 14.553], [6.336, 1.422, 18.996], [7.633, 6.364, 19.241], [2.033, 6.728, 11.634], [2.133, 9.776, 17.288], [2.398, 4.05, 14.918], [0.039, 9.526, 15.703], [1.515, 0.89, 15.574], [7.948, 3.248, 15.146], [6.586, 6.701, 12.475], [9.797, 7.423, 13.959], [5.724, 4.332, 18.975]]}, "run_times": ["melt and quench of 2 cells with the learned potential PET-MAD, 64 runs (160 atoms): 1,966 to 6,242 s each on 4 vCPUs (AMD EPYC, Intel Xeon).", "r²SCAN relaxation, 128 runs (160 atoms): 118 to 1,112 s each on 16 vCPUs (AMD EPYC, Intel Xeon).", "HSE06 single point, 4 runs (160 atoms): 519 to 1,405 s each on 16 vCPUs (AMD EPYC, Intel Xeon)."]}